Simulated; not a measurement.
{"formula": "CsCeTiS4", "space_group": "P2_1/m", "property": "band gap", "method": {"name": "HSE06, without phonons or spin–orbit coupling", "program": "dft", "known_error": "We have no test on such magnets, and in our tests on 44 magnetic insulators of 3d metals HSE06 missed the measured gap by 0.7 eV on average."}, "notes": ["The least direct gap is taken within one spin.", "HSE06's band edges were sought on its k-mesh, at points where the ground state's bands lie at or near their edges, and where its own levels pointed to a narrower gap. So a place that symmetry doesn't fix is usually taken from those bands, and is only rough.", "Coordinates of k are in the reciprocal axes of the conventional cell.", "The remaining notes are on the crystal's structure and ground state.", "r²SCAN leaves the 4f electron of trivalent Ce at the Fermi level, which can make an insulator a metal. A partly filled 4f shell has several states in r²SCAN, and a calculation can end in one that is up to 0.1 eV per atom above the lowest.", "r²SCAN+rVV10 can choose the wrong magnetic order, or give one to a crystal that really has none."], "caution": "The crystal's structure or ground state is in some doubt; see the notes after the results.", "structure": {"cell": {"a": 6.774, "b": 6.734, "c": 9.429, "beta": 108.85}, "sites": [["Cs", "2e", 0.2286, 0.25, 0.4395], ["Ce", "2e", 0.2722, 0.25, 0.9518], ["Ti", "2e", 0.7164, 0.25, 0.8297], ["S", "2e", 0.9177, 0.25, 0.6819], ["S", "2e", 0.9236, 0.25, 0.0673], ["S", "4f", 0.4908, 0.5059, 0.798]], "relaxed_in": "r²SCAN+rVV10", "starting_structure": "a calculated one from the Alexandria database"}, "values": {"band_gap_eV": 3.17, "gap_type": "indirect, but nearly direct", "valence_top_at": "near k = (0.33, 0, 0.33)", "conduction_bottom_at": "near k = (0.33, 0, 0)", "least_direct_gap_eV": 3.19, "least_direct_gap_at": "near k = (0.33, 0, 0)"}, "ground_state": {"method": "r²SCAN+rVV10", "program": "dft", "energy_above_hull_meV_per_atom": 26, "band_gap_eV": 0.87, "magnetic_order": "ferromagnetic", "kind_of_order_is_decided_in_this_method": false}, "notes_on_the_results": {"notes": ["At their nearest, the two edges' k-points lie 0.23 Å⁻¹ apart.", "Both edges belong to the majority spin.", "The remaining notes are on the crystal's structure and ground state.", "The magnetic order is undecided, since the lowest states are too close to rank with confidence."]}, "run_times": {"this_property": ["HSE06 single point with band energies (14 atoms, 3×3×3 k-mesh, bands at 11 k-points, spin-polarised): 17 min on 16 vCPUs (Intel Xeon)."]}}